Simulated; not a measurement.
{"formula": "Y4AgGa12", "space_group": "Im-3m", "property": "plasma frequency and Fermi velocity", "method": {"name": "r²SCAN", "program": "The DFT code and BoltzTraP2 26.3.1", "known_error": "In our tests on 28 metals, its plasma frequencies missed the measured ones by 13% in the median and were mostly too high, most of all in the magnets Fe and FeSn, at 1.7 and 2.6 times the measured."}, "notes": ["BoltzTraP2 interpolated the bands from 1140 irreducible k-points. The sums over the Fermi surface are at 300 K, without spin–orbit coupling. The plasma frequency is Drude's, unscreened. All electrons are taken to have one mean free path λ, which isn't calculated. Correlations that make electrons heavier are left out."], "values": {"plasma_frequency_eV": 4.22, "rms_fermi_velocity_1e5_m_per_s": 6.13, "resistivity_times_mean_free_path_1e-16_ohm_m2": 18.5}, "structure": {"cell": {"a": 8.641}, "sites": [["Y", "8c", 0.25, 0.25, 0.25], ["Ag", "2a", 0, 0, 0], ["Ga", "12d", 0.25, 0, 0.5], ["Ga", "12e", 0.3067, 0, 0]], "relaxed_in": "r²SCAN", "starting_structure": "a calculated one from the Alexandria database"}, "ground_state": {"method": "r²SCAN", "program": "dft", "energy_above_hull_meV_per_atom": 14, "magnetic_order": "none"}, "notes_on_the_results": {"notes": ["On their own k-mesh, these sums have 0.35 states per eV and atom at the Fermi level."]}, "run_times": {"this_property": ["r²SCAN single point with band energies (17 atoms, 6×6×6 k-mesh, bands at 20 k-points): 20 s on 4 vCPUs (AMD EPYC).", "r²SCAN single point with band energies, 10 runs (17 atoms, 6×6×6 k-mesh): from 10 s (bands at 35 k-points) to 80 s (bands at 1,140 k-points) on 16 vCPUs (AMD EPYC), summing to 5.4 min.", "BoltzTraP2, band interpolation and Boltzmann transport, 6 runs (17 atoms, 7 bands): from 6 s (35 irreducible k-points) to 22 s (1,140 irreducible k-points) on 4 vCPUs (AMD EPYC), summing to 59 s.", "Together these used 91 vCPU-minutes."]}}